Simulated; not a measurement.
{"formula": "Y4Ir2Ga", "space_group": "R-3m", "property": "plasma frequency and Fermi velocity", "method": {"name": "r²SCAN", "program": "The DFT code and BoltzTraP2 26.3.1", "known_error": "In our tests on 28 metals, its plasma frequencies missed the measured ones by 13% in the median and were mostly too high, most of all in the magnets Fe and FeSn, at 1.7 and 2.6 times the measured."}, "notes": ["BoltzTraP2 interpolated the bands from 396 irreducible k-points. The sums over the Fermi surface are at 300 K, without spin–orbit coupling. The plasma frequency is Drude's, unscreened. All electrons are taken to have one mean free path λ, which isn't calculated. Correlations that make electrons heavier are left out."], "structure": {"cell": {"a": 4.873, "c": 23.659}, "sites": [["Y", "6c", 0, 0, 0.1285], ["Y", "6c", 0, 0, 0.3801], ["Ir", "6c", 0, 0, 0.2514], ["Ga", "3a", 0, 0, 0]], "relaxed_in": "r²SCAN", "starting_structure": "a calculated one from the Alexandria database"}, "values": {"plasma_frequency_eV": 3.67, "rms_fermi_velocity_1e5_m_per_s": 4.82, "resistivity_times_mean_free_path_1e-16_ohm_m2": 18.0, "lowest_plasma_frequency_eV": 3.6, "highest_plasma_frequency_eV": 3.8, "resistivity_times_mean_free_path_along_best_axis_1e-16_ohm_m2": 16.6, "resistivity_times_mean_free_path_along_worst_axis_1e-16_ohm_m2": 18.8}, "ground_state": {"method": "r²SCAN", "program": "dft", "energy_above_hull_meV_per_atom": 62, "magnetic_order": "none"}, "notes_on_the_results": {"notes": ["The plasma frequency is 3.60 eV in the ab plane and 3.80 along c, with a root mean square of 3.67. On their own k-mesh, these sums have 0.51 states per eV and atom at the Fermi level.", "The resistivity times λ is 18.8 × 10⁻¹⁶ Ω m² in the ab plane and 16.6 along c, with a harmonic mean of 18.0."]}, "run_times": {"this_property": ["r²SCAN single point with band energies, 2 runs (7 atoms, 256 k-points): 13 s (bands at 58 k-points) and 19 s (bands at 144 k-points) on 4 vCPUs (AMD EPYC).", "r²SCAN single point with band energies, 3 runs (7 atoms, 256 k-points): from 9 s to 9 s (both of those: bands at 320 k-points) on 16 vCPUs (AMD EPYC), summing to 27 s.", "BoltzTraP2, band interpolation and Boltzmann transport, 3 runs (7 atoms, 4 bands): from 3 s (58 irreducible k-points) to 4 s (396 irreducible k-points) on 4 vCPUs (AMD EPYC), summing to 10 s.", "Together these used 10 vCPU-minutes."]}}